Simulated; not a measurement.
{"formula": "LiPuSe2", "space_group": "R-3m", "property": "relaxed structure and formation energy", "method": {"name": "r²SCAN", "program": "dft", "known_error": "On compounds of Pa to Cm in our tests, with or without rVV10, it missed over 50 measured formation enthalpies by 0.07 to 0.08 eV per atom and 147 volumes by 2.2% on average."}, "notes": ["A learned potential took the relaxation's first steps, and DFT finished it. No distortion of lower symmetry was looked for, except any that an order of spins or orbitals brings, so the crystal may be unstable against one.", "The values with spin–orbit coupling rest on a further run, with no atom moved and the spins started along c. All the others leave it out. With Pa to Cm we haven't tested the coupling's effect on the formation energy against measurement, and it can differ much between functionals and between programs.", "The hull is built from a list of measured and predicted phases of these elements, in the same method. Most of those were relaxed by a learned potential and then loosely by DFT, which in a few left the potential's cell as it was.", "In our tests the cohesive energies of Th to Cm missed by up to 1 eV per atom.", "The density takes Pu's mass number as 244.", "Our list of phases has no other structure of this formula, so none was compared.", "A partly filled 5f shell has several states in r²SCAN, and a calculation can end in one that is up to 0.1 eV per atom above the lowest, with another gap and another ranking of the magnetic orders.", "The moments on plutonium are the spins alone, without the orbital moment, which opposes the spin and is usually as large or larger. The real moments on plutonium, and their order, may be quite different, or they may vanish. With five 5f electrons plutonium's real moment is about 1 μB at most, and with six it is zero, so a larger spin here doesn't mean a larger real moment.", "Plutonium has no stable isotope, so this crystal is radioactive.", "r²SCAN can choose the wrong magnetic order, or give one to a crystal that really has none."], "caution": "Some of these results are doubtful; see the notes after them.", "values": {"formation_energy_eV_per_atom": -1.76, "energy_above_hull_meV_per_atom": 0, "cohesive_energy_eV_per_atom": 4.23, "band_gap_eV": 0.24, "gap_is_direct": false, "least_direct_gap_eV": 0.69, "density_g_per_cm3": 6.93, "volume_Å3_per_atom": 24.49, "magnetic_order": "ferromagnetic", "kind_of_order_is_decided_in_this_method": false, "net_moment_μB_per_formula_unit": 5.0, "formation_energy_with_spin_orbit_eV_per_atom": -1.74, "band_gap_with_spin_orbit_eV": 0.28, "dimensions_of_bonding": 3, "is_polar": false, "nearest_neighbours_Å": {"Li–Se": 2.89, "Pu–Se": 2.92}, "neighbours": {"Li": "6 Se at 2.89 Å [LiSe₆ octahedron]", "Pu": "6 Se at 2.92 Å [PuSe₆ octahedron]", "Se": "3 Li at 2.89 Å and 3 Pu at 2.92 Å"}, "lowest_mixture_of_other_formulas": [{"formula": "Pu2Se3", "space_group": "Pnma", "share_of_atoms": 0.625, "formation_energy_eV_per_atom": -1.955, "structure_is_from": "the Materials Project"}, {"formula": "Li2Se", "space_group": "Fm-3m", "share_of_atoms": 0.375, "formation_energy_eV_per_atom": -1.429, "structure_is_from": "the Materials Project"}], "energy_above_that_mixture_meV_per_atom": -2}, "structure": {"cell": {"a": 4.185, "c": 19.378}, "sites": [["Li", "3a", 0, 0, 0], ["Pu", "3b", 0, 0, 0.5], ["Se", "6c", 0, 0, 0.2516]], "relaxed_in": "r²SCAN", "before_relaxation": {"source": "a calculated one from the Alexandria database", "left_out_as_compressed": true, "compared_with": "the relaxed cell, which is over 3% larger"}}, "notes_on_the_results": {"notes": ["Through its 6 Se, Li shares edges with 6 Li and 6 Pu, and corners with 6 Pu. Through its 6 Se, Pu shares edges with 6 Li and 6 Pu, and corners with 6 Li.", "The formation energy is relative to bcc Li, distorted δ-Pu (not its usual form, antiferromagnetic in r²SCAN, unlike the real metal) and trigonal Se.", "The relaxed crystal is itself among the listed phases, one from Alexandria.", "The magnetic order is undecided, since the lowest states are too close to rank with confidence.", "A distortion to a lower symmetry strains the crystal by up to 0.7%, which is averaged out in the structure that is given.", "The band gap is indirect, from Γ to the zone-boundary point k = (0.5, 0, 0.5). Both edges of the gap belong to the majority spin. The least direct gap within one spin lies at the zone-boundary point k = (0.5, 0, 0.5). r²SCAN puts the filled 5f levels of plutonium too high and the empty ones too low, so the real gap may be much wider than r²SCAN's. Here k is in the reciprocal axes of the conventional cell.", "Spin–orbit coupling changes the gap by at most a third, and on average narrows the direct gaps by under a third of the least one, so the bands are taken not to be inverted by it."]}, "run_times": {"relaxation_and_ground_state": ["The learned potential PET-OMat, first guess at the structure, which DFT may not use (4 atoms): 6 s on 4 vCPUs (AMD EPYC).", "r²SCAN single point, 15 runs (spin-polarised): from 17 s (4 atoms, 108 k-points, light settings) to 94 s (4 atoms, 400 k-points, light settings) on 4 vCPUs (Intel Xeon), summing to 12 min.", "r²SCAN single point, 10 runs (spin-polarised): from 14 s (8 atoms, 196 k-points, light settings) to 54 s (16 atoms, 108 k-points, light settings) on 16 vCPUs, summing to 5.4 min.", "r²SCAN relaxation, 6 runs (spin-polarised): from 38 s (4 atoms, 500 k-points, 8 steps) to 3.5 min (16 atoms, 60 k-points, 5 steps) on 16 vCPUs (Intel Xeon), summing to 10 min.", "r²SCAN single point with band energies (4 atoms, 405 k-points, bands at 359 k-points, spin-polarised): 33 s on 16 vCPUs (Intel Xeon).", "r²SCAN single point with band energies, 2 runs (4 atoms, spin-polarised): 69 s (108 k-points, bands at 16 k-points) and 80 s (405 k-points, bands at 55 k-points) on 4 vCPUs (Intel Xeon).", "r²SCAN+SOC single point with band energies (4 atoms, 108 k-points, bands at 16 k-points): 5.4 min on 4 vCPUs (Intel Xeon).", "r²SCAN+SOC single point with band energies (4 atoms, 108 k-points, with a search for the band edges over many further k-points): 2.1 min on 16 vCPUs (Intel Xeon).", "Together these used 6.2 vCPU-hours."]}}